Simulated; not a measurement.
{"formula": "Rb3In3SnO8", "space_group": "R-3m", "property": "Mössbauer parameters", "of": {"nucleus": "119Sn"}, "method": {"name": "r²SCAN", "program": "dft", "known_error": "In our tests its isomer shifts missed 27 measured ones by 0.12 mm/s on average, and its splittings were typically a quarter off, and too large for tin(II)."}, "notes": ["The parameters are for atoms at rest. Velocities are for the γ ray of 23.87 keV. The splitting has the sign of eQVzz, for the excited level's tabulated quadrupole moment Q of −132 mb (Stone, IAEA, INDC(NDS)-0833, 2021).", "The isomer shift is against CaSnO₃ or SnO₂, from the density at the nucleus by a straight line that is fitted to the measured shifts of 27 sites. How well it ranks similar crystals hasn't been tested.", "Spin–orbit coupling is left out, which can move the gradients at and beside In and Sn. In our tests it moved some heavy elements' by next to nothing, and Bi's in Bi₂Se₃ by over half.", "The remaining notes are on the crystal's structure and ground state.", "The gap in r²SCAN is typically 20 to 30% too narrow, by our tests."], "values": {"sites": {"Sn": {"isomer_shift_mm_per_s": 0.32, "quadrupole_splitting_mm_per_s": -0.54, "Vzz_1e21_V_per_m2": 6.46, "asymmetry": 0, "Vzz_axis": "along c"}}}, "structure": {"cell": {"a": 6.56, "c": 19.626}, "sites": [["Rb", "9d", 0.5, 0, 0.5], ["In", "9e", 0.5, 0, 0], ["Sn", "3a", 0, 0, 0], ["O", "6c", 0, 0, 0.2773], ["O", "18h", 0.1585, 0.8415, 0.0557]], "relaxed_in": "r²SCAN", "starting_structure": "a guess, made by putting other elements into another crystal's structure, and relaxing or resizing it with learned potentials"}, "ground_state": {"method": "r²SCAN", "program": "dft", "energy_above_hull_meV_per_atom": 1, "magnetic_order": "none"}, "notes_on_the_results": {"notes": ["By Löwdin's projections, Sn's valence shell holds 0.86 s and 1.53 p electrons, of which the p orbital along the axis of Vzz holds 0.53 electrons, and the two across it 0.50 each on average. These counts move charge from anions to cations, so they compare only between sites with like neighbours, and to about 0.03 electron. In our tests an imbalance of under 0.2 electron followed the gradient poorly. In a few test crystals an s electron was worth about +3.6 mm/s of shift, and a p electron −0.4."]}, "run_times": {"this_property": ["r²SCAN single point with electric field gradients (15 atoms, 196 k-points): 19 s on 4 vCPUs (Intel Xeon).", "r²SCAN single point (15 atoms, 196 k-points): 18 s on 4 vCPUs (Intel Xeon).", "Together these used 2.5 vCPU-minutes."]}}